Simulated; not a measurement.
{"material": "amorphous Al₆₈Ba₃₂ oxide", "nominal_atomic_percent": {"Al": 29.06, "Ba": 13.68, "O": 57.26}, "how_its_cells_were_made": "The learned potential PET-MAD-S 1.6 cooled 6 melts of about 102 atoms (starting temperature 3700 to 4300 K) at 82 to 95 K/ps, with its pressure corrected to DFT's, to 45% of their starting temperature, and then to 300 K in a few ps. VASP, in r²SCAN+rVV10 without spin, then relaxed each glass's atoms and volume at 0 K. Springs kept the hot anions from pairing. So fast a quench leaves more disorder than a real glass has, and the composition may really crystallise or unmix.", "cell": "Number 3 of 6. One cell's values scatter about the glass's.", "atoms_in_the_cell": {"Al": 30, "Ba": 14, "O": 59}, "structure": {"method": "A learned potential's quench, last relaxed in r²SCAN+rVV10 by our DFT code.", "cubic_cell_side_angstrom": 11.572, "positions_angstrom": {"Al": [[7.15, 10.04, 11.46], [1.27, 2.4, 8.1], [1.86, 2.9, 2.78], [5.73, 0.18, 5.79], [1.88, 6.8, 10.35], [2.58, 5.34, 7.58], [6.39, 5.36, 3.97], [3.73, 7.33, 1.22], [10.92, 1.71, 1.61], [5.9, 4.41, 7.43], [7.51, 2.31, 4.09], [6.48, 7.72, 2.73], [6.15, 10.48, 8.6], [8.1, 1.04, 1.35], [8.24, 4.09, 6.27], [1.49, 9.01, 1.9], [7.21, 10.58, 3.74], [8.83, 5.79, 1.68], [9.12, 7.8, 10.7], [8.24, 6.43, 7.85], [6.85, 3.67, 1.22], [11.33, 6.57, 1.36], [0.8, 0.15, 3.76], [11.32, 0.84, 10.03], [4.33, 1.45, 8.14], [0.31, 9.42, 10.22], [4.19, 4.49, 1.99], [9.27, 10.56, 9.23], [1.3, 11.35, 0.71], [8.18, 9.6, 6.53]], "Ba": [[9.93, 0.62, 5.91], [2.85, 6.54, 4.2], [1.85, 10.98, 7.01], [4.61, 0.43, 2.03], [3.59, 10.1, 10.36], [5.81, 6.52, 10.58], [5.32, 7.62, 6.65], [11.46, 4.08, 5.38], [9.87, 9.7, 2.42], [10.43, 4.25, 10.93], [3.81, 3.02, 5.29], [2.78, 3.06, 11.0], [7.3, 1.92, 9.68], [11.13, 7.62, 7.31]], "O": [[5.33, 4.35, 0.66], [10.44, 5.28, 2.14], [4.23, 0.59, 6.58], [5.74, 7.12, 4.21], [1.76, 3.82, 7.25], [6.77, 10.71, 6.93], [1.26, 10.7, 2.38], [9.37, 2.21, 1.05], [5.44, 7.37, 1.39], [4.25, 5.23, 6.91], [9.7, 0.66, 9.45], [0.63, 6.19, 11.46], [8.88, 2.95, 5.07], [1.96, 1.43, 3.81], [2.49, 5.53, 9.33], [7.56, 10.55, 9.66], [5.31, 0.37, 9.08], [7.64, 6.3, 2.86], [7.56, 3.46, 7.72], [7.98, 7.93, 6.94], [1.08, 9.6, 0.23], [7.57, 8.36, 11.16], [8.38, 11.04, 0.68], [2.75, 0.52, 0.26], [5.18, 9.07, 8.69], [3.07, 8.54, 2.29], [9.21, 6.71, 9.33], [7.74, 0.71, 3.11], [1.07, 8.11, 9.39], [11.4, 0.58, 0.25], [6.61, 5.88, 8.2], [6.73, 1.96, 0.74], [5.61, 10.75, 4.38], [10.85, 0.8, 3.1], [2.68, 1.49, 8.66], [9.52, 10.1, 7.56], [6.34, 1.71, 5.22], [3.27, 7.57, 11.12], [0.4, 1.51, 6.9], [7.08, 3.64, 3.01], [5.03, 3.03, 8.18], [4.77, 4.76, 3.6], [0.61, 10.96, 9.47], [10.11, 9.26, 10.22], [9.7, 7.15, 0.68], [7.29, 9.26, 2.62], [8.06, 4.76, 0.49], [0.66, 2.84, 1.5], [1.65, 6.49, 6.58], [3.07, 5.78, 1.65], [8.48, 10.14, 4.89], [5.54, 10.5, 0.23], [6.7, 4.75, 5.64], [0.3, 7.87, 2.39], [1.8, 4.2, 3.94], [0.37, 2.46, 9.65], [3.43, 2.91, 1.99], [0.4, 10.67, 5.07], [9.31, 5.43, 6.77]]}}, "density": {"method": "The volume that VASP's r²SCAN+rVV10 gave after the learned potential's quench.", "known_error": "It was 4% from the measured density (root mean square) in 45 oxide glasses and dense films.", "g_per_cm3": 3.94}, "thermal_conductivity": {"method": "Calculated by the harmonic theory of Allen and Feldman, in r²SCAN+rVV10 without spin, by our plane-wave PAW DFT code. That relaxed the cell's atoms again at its volume, to 0.003 eV/Å, and found its force constants by perturbation theory, at 500 eV and Γ. They were interpolated to 4×4×4 wavevectors, with the long-ranged forces of the Born charges. A mode's diffusivity sums its couplings to the others by the heat flux, and we gave that sum's delta function a Gaussian's standard deviation of 1.2 meV, which is four spacings of the lower half of the modes. The modes have Bose–Einstein statistics, and the structure is frozen at every temperature. Anharmonicity, the long free paths of sound waves, any electrons' heat and a film's interfaces are left out.", "known_error": "It usually reads low, and it failed its check on films. For about 55 bulk oxide glasses at room temperature, it gave a median 0.8 of the measured value, and 0.65 to 1.1 for eight in ten. About a quarter of those were measured as diffusivities, which we multiplied by our own heat capacities. For 19 oxide and nitride films the median was 0.8 too, but that range was 0.5 to 1.6, and it predicted the changes between one laboratory's films no better than assuming none. In–Zn and In–Ga–Zn oxides read 0.45 to 0.75, and no oxide of Hf or Zr could be checked. Other temperatures are nearly unchecked, and the cold values can be much lower still, as Si₃N₄'s was at 100 K.", "at_300_k_w_per_m_k": 0.712, "along_x_y_and_z_at_300_k_w_per_m_k": [0.698, 0.783, 0.656], "by_temperature_w_per_m_k": {"100 K": 0.345, "150 K": 0.488, "200 K": 0.589, "250 K": 0.66, "300 K": 0.712, "400 K": 0.779, "500 K": 0.818, "600 K": 0.841}}, "dielectric_response": {"method": "Perturbation theory in r²SCAN+rVV10 by our DFT code, on a shifted 2×2×2 mesh, with the ions' part from the harmonic modes at Γ. One soft mode can dominate that part in a cell.", "known_error": "These weren't themselves checked against measurements. In 356 oxide cells both constants were a median 2% above those of a method in VASP, whose static constant erred by about 25% against measured oxides. That one was 1.6 to 1.8 times too high for five of nine films with much La or Zr, and only 0.4 to 0.6 of the four highest measured constants, those of Nb₂O₅, SrTa₂O₆, LaLuO₃ and a bismuth borate.", "electronic_dielectric_constant": 2.89, "static_dielectric_constant": 10.5, "mean_born_charges_e": {"Al": 2.53, "Ba": 2.61, "O": -1.91}}, "run_times": ["r²SCAN+rVV10 relaxation, perturbation theory with a field and Allen–Feldman sums in our DFT code (103 atoms): 484 s on 16 vCPUs (AMD EPYC)."]}